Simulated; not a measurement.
{"formula": "Y3ScIn", "space_group": "Cmcm", "property": "altermagnetism and spin splitting", "method": {"name": "r²SCAN", "program": "dft", "known_error": "Its classing of a given order agreed with a second analysis for all 137 antiferromagnets in our tests, so it is as sure as the calculated order and structure."}, "notes": ["The remaining notes are on the crystal's structure and ground state.", "r²SCAN can give a metal moments that are too large, or that the real one lacks, and can choose the wrong order."], "structure": {"cell": {"a": 4.845, "b": 24.248, "c": 4.858}, "sites": [["Y", "4c", 0, 0.055, 0.25], ["Y", "4c", 0, 0.2502, 0.25], ["Y", "4c", 0, 0.4415, 0.25], ["Sc", "4c", 0, 0.8471, 0.25], ["In", "4c", 0, 0.6539, 0.25]], "relaxed_in": "r²SCAN", "starting_structure": "a calculated one from the Alexandria database"}, "values": {"is_altermagnet": false, "largest_spin_moment_within_a_sphere_μB": 0.67}, "ground_state": {"method": "r²SCAN", "program": "dft", "energy_above_hull_meV_per_atom": 75, "magnetic_order": "antiferromagnetic"}, "notes_on_the_results": {"notes": ["In the calculated order, spins are parallel out to 7.68 Å, and opposed in all of the Sc–Sc pairs at 7.80 Å and in none at 9.00 Å. That leaves out the Y atoms with smaller moments. The real crystal's pattern can be another.", "It isn't an altermagnet, since a translation takes one spin's atoms to the other's, which makes the two spins' bands the same at every k-point. None of the orders that were searched is one."]}}